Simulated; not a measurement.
{"series": "HCN* → CH* + N* on tetragonal MoSi₂(112)", "what_changes": "the layer that covers the face", "about": "These values are gathered from the members' own records, and the series may have further members that aren't given here. A pair of members is compared in the methods that have both. The methods disagree on it if two put it in opposite orders, each by more than any stated margin, and it's otherwise too close to tell if one is within that margin. Signs are counted likewise. A percentage is null where the mean size is within the margin. Agreement between methods doesn't show that they're right.", "quantities": [{"quantity": "the top above the free molecule, in eV", "methods_and_checks": ["Plane-wave PAW DFT. rev-vdW-DF2 made the structures and vibrations, from starts that learned potentials proposed, and r²SCAN+rVV10, optB88-vdW and RPBE are single points on those structures. optB88-vdW is close kin to rev-vdW-DF2, so their agreement shows little. RPBE has no dispersion, so it binds large fragments too weakly, to the slab and to each other. A star marks what is adsorbed. Energies are electronic, with no zero-point energy unless they say so. PET-MAD ran with D3 dispersion. A covered cell keeps its whole layer, and no barrier to getting through that is counted. Against 15 barriers of small molecules on Ru, Rh, Ir and NiAl, derived from measurements (three are those of functionals that match molecular beams, one of them RPBE), the mean absolute error was 0.41 eV (46% of the mean size) in rev-vdW-DF2, 0.50 (55%) in r²SCAN+rVV10, 0.35 (39%) in optB88-vdW and 0.16 (18%) in RPBE. On average rev-vdW-DF2 put the 7 from the gas 0.56 eV (77%) too low, the 5 splittings on the surface 0.29 eV (31%) too low and the 3 recombinations 0.28 eV (22%) too high. In rev-vdW-DF2, 29 differences between them of over 0.2 eV (0.87 on average) were 58% off, and 86% had the right sign. So rev-vdW-DF2 missed our pass mark (0.2 eV and 25%, with differences under 50% off and 85% right in sign). RPBE met it. Trends between faces are barely tested. No measured case had a halogen, a precursor or a large ligand, or was on Mo or a silicide. That check is of clean faces. Among spectators only two values were checked, water's binding among O on Ru and CO's barrier to burning among O on Rh (with 0.44 of a layer, against the measured 0.5), and the mean absolute error was 0.18 eV (20% of the mean size) in rev-vdW-DF2, 0.33 (37%) in r²SCAN+rVV10, 0.18 (21%) in optB88-vdW and 0.27 (30%) in RPBE. These are too few for a pass."], "members": [{"member": "none", "rev-vdW-DF2": -0.6, "r²SCAN+rVV10": -0.7, "optB88-vdW": -0.58, "RPBE": 0.17}, {"member": "Si*, 21 in the cell, or 16.9 a nm²", "note": "Its own record lists doubts. ", "rev-vdW-DF2": -0.59, "r²SCAN+rVV10": -0.74, "optB88-vdW": -0.7, "RPBE": 0.05}], "agreement": {"margin": 0.05, "all methods but RPBE": {"on_each_member's_sign": {"agree": 2, "disagree": 0}, "on_each_pair's_order": {"agree": 0, "disagree": 0, "too_close_to_tell": 1}}, "all methods": {"on_each_member's_sign": {"agree": 0, "disagree": 1, "too_close_to_tell": 1}, "on_each_pair's_order": {"agree": 0, "disagree": 0, "too_close_to_tell": 1}}, "r²SCAN+rVV10 against rev-vdW-DF2": {"on_each_member's_sign": {"agree": 2, "disagree": 0}, "on_each_pair's_order": {"agree": 0, "disagree": 0, "too_close_to_tell": 1}, "mean_difference": -0.125, "mean_absolute_difference_as_percent_of_the_mean_size": 21.0, "mean_absolute_difference_in_changes_between_members_as_percent_of_their_mean_size": null}, "optB88-vdW against rev-vdW-DF2": {"on_each_member's_sign": {"agree": 2, "disagree": 0}, "on_each_pair's_order": {"agree": 0, "disagree": 0, "too_close_to_tell": 1}, "mean_difference": -0.045, "mean_absolute_difference_as_percent_of_the_mean_size": 10.9, "mean_absolute_difference_in_changes_between_members_as_percent_of_their_mean_size": null}, "RPBE against rev-vdW-DF2": {"on_each_member's_sign": {"agree": 0, "disagree": 1, "too_close_to_tell": 1}, "on_each_pair's_order": {"agree": 0, "disagree": 0, "too_close_to_tell": 1}, "mean_difference": 0.705, "mean_absolute_difference_as_percent_of_the_mean_size": 118.5, "mean_absolute_difference_in_changes_between_members_as_percent_of_their_mean_size": null}}}]}